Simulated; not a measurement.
{"formula": "LaPd4Sn12", "space_group": "Im-3", "property": "Bader charges", "method": {"name": "r²SCAN, with Bader's analysis of the density", "program": "our DFT code", "known_error": "In our tests on over 100 crystals, our DFT code's and VASP's mean charges of an element differed by 0.01 e in the median, and by about 0.3 e at most, in perchlorates, where our DFT code's match a calculation with all the electrons."}, "notes": ["A Bader charge is not an oxidation state: in a salt it's usually smaller, and in an alloy it also counts how the atoms share the space.", "Our own script averages the atoms' charges, and gives any maximum of the density on a bond between two like atoms of a non-metal or metalloid to those atoms.", "Electrons between the atoms, as in an electride, count as an atom's unless the density has a maximum there.", "The values leave out spin–orbit coupling.", "The remaining notes are on the crystal's structure and ground state.", "r²SCAN puts grey tin, the reference for Sn, about 0.1 eV per atom too far below white tin, the metal (against the real difference in Mehl et al., arXiv:2010.07168). So a metal's formation energy can be about 0.1 eV too high for each Sn atom, as our fit to measured intermetallics also finds, with a wide scatter. That changes its energy above the hull only where elemental Sn is a competing phase."], "values": {"mean_charges_e": {"La": 1.49, "Pd": -0.87, "Sn": 0.17}, "mean_basin_volumes_Å3": {"La": 25.9, "Pd": 21.6, "Sn": 25.8}}, "structure": {"cell": {"a": 9.447}, "sites": [["La", "2a", 0, 0, 0], ["Pd", "8c", 0.25, 0.25, 0.25], ["Sn", "24g", 0, 0.16, 0.3453]], "relaxed_in": "r²SCAN", "starting_structure": "a calculated one from the Alexandria database"}, "ground_state": {"method": "r²SCAN", "program": "our DFT code", "energy_above_hull_meV_per_atom": 33, "magnetic_order": "none"}, "run_times": {"this_property": ["Our DFT code, r²SCAN single point with Bader charges (17 atoms, 6×6×6 k-mesh): 22 s on 4 vCPUs (AMD EPYC)."]}}